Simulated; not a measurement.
{"formula": "Sc4Au3Sn", "space_group": "R-3m", "property": "optical response and colour of a metal", "method": {"name": "r²SCAN", "program": "dft", "known_error": "In our tests on 21 metals, its reflectance near 633 nm missed the measured one by 4 percentage points in the median, but by 19 to 28 in copper, TiN and AuAl₂, and in an earlier test by 38 in VN."}, "notes": ["The spectrum is that of independent particles, without local fields or spin–orbit coupling. The free electrons' damping isn't calculated, but taken as 0.1 eV. The transitions between bands are smeared by 0.1 eV, and their lifetimes, which would smooth peaks and dips, are left out.", "A reflectance is a flat surface's at normal incidence, and the colour is that of its mirror reflection in daylight. They and ε are means over polarisations. The film is free-standing and has that mean ε, and the sunlight is AM1.5G. The sphere is far smaller than the wavelength, and a value for a range is a mean over photon energy. The dip is the lowest clear local minimum from 390 to 750 nm, and its place is only rough.", "r²SCAN puts the filled d bands of Au too high, so any transitions from them begin too low, in a true metal by some tenths of an eV.", "The lowest plasmon is taken as the first energy at which ε₁ rises through zero with an ε₂ under 2, or under 5 if that zero is sharp. The strongest peak of energy loss can lie far higher. Over 8 eV ε₁ often grazes zero, so the plasmon can be many eV wide, and another zero could have counted. Its energy hasn't been tested against measurement."], "values": {"unscreened_plasma_energy_of_free_electrons_eV": 3.5, "polarisation_of_plasmon_and_onset": "none, as they are those of the mean ε", "lowest_plasmon_eV": 12.82, "interband_onset_eV": null, "reflectance_percent": {"450 nm": 43, "550 nm": 38, "633 nm": 37, "650 nm": 38}, "permittivity_at_633_nm": {"ε1": 3.1, "ε2": 9.9}, "dip_in_reflectance": {"wavelength_nm": 590, "reflectance_percent": 36}, "interband_ε2": {"0.5 eV": 96, "0.75 eV": 25, "1 eV": 17, "1.25 eV": 13, "1.5 eV": 10, "2 eV": 9.7, "3 eV": 13, "5 eV": 9.7}, "colour_CIELAB": {"L*": 68, "a*": 0, "b*": -6, "C*": 6}, "sunlight_absorbed_by_an_opaque_piece_percent": 48, "daylight_through_a_10_nm_film_percent": 38, "width_of_hyperbolic_range_eV": 0.0, "absorption_of_a_small_sphere_in_water_um2_per_um3": {"400 to 700 nm": 16, "700 to 1350 nm": 11}, "mean_interband_ε2_from_800_to_2500_nm": 24}, "structure": {"cell": {"a": 4.808, "c": 24.451}, "sites": [["Sc", "6c", 0, 0, 0.1206], ["Sc", "6c", 0, 0, 0.3732], ["Au", "3a", 0, 0, 0], ["Au", "6c", 0, 0, 0.2594], ["Sn", "3b", 0, 0, 0.5]], "relaxed_in": "r²SCAN", "starting_structure": "a calculated one from the Alexandria database"}, "ground_state": {"method": "r²SCAN", "program": "dft", "energy_above_hull_meV_per_atom": 50, "magnetic_order": "none"}, "notes_on_the_results": {"notes": ["The mean ε₁ first rises through zero at 1.66 eV, but with an ε₂ of 9.8 that is too damped to count as a plasmon. The lowest zero that is sharp, or has little loss, is the plasmon at 12.82 eV.", "Up to 8 eV, the mean ε₂ of the transitions between bands has local peaks of 13 at 2.8 eV and 12 at 5.5 eV. It is already over 1 at 0.3 eV, the lowest energy that is looked at, so no onset is given. A clear window, in which it stays under 1 just above the plasmon, is looked for only where the plasmon lies under 5 eV.", "Between 0.5 and 5 eV, a small sphere of it in water absorbs with its most prominent peak at 1.63 eV, where its cross-section for each volume is 16 μm² per μm³ and ε is −0.52 + 9.7i for the polarisation that absorbs most. By 5 eV that cross-section has risen further, to 45. The sphere's plasmon needs ε₁ near −3.5 and a small ε₂.", "From 4.81 eV to 5.12 eV, ε₁ is negative for one polarisation and positive for another, and that is the widest of several such stretches. But to count as hyperbolic it has to be larger in size than ε₂ in both, and no such range is 0.05 eV wide. Within that stretch it comes nearest at 5.04 eV, where ε is 1.9 + 10i across c and −0.26 + 8.4i along c."]}, "run_times": {"this_property": ["r²SCAN single point with independent-particle optics (8 atoms, 392 k-points, 126 bands, k·p interpolation between the k-points): 73 s on 4 vCPUs (AMD EPYC)."]}}